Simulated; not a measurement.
{"formula": "Rb4CaPu3O8", "space_group": "R-3m", "property": "band gap", "method": {"name": "HSE06, without phonons or spin–orbit coupling", "program": "dft"}, "notes": ["HSE06 exaggerates a metal's splitting of the spins, and can make a half-metal of one that really has no such gap, or no moments.", "The calculation keeps the crystal's symmetry, so it could miss a gap that needs orbitals or charges to order, or atoms to pair.", "The remaining notes are on the crystal's structure and ground state.", "A partly filled 5f shell has several states in r²SCAN, and a calculation can end in one that is up to 0.1 eV per atom above the lowest, with another gap and another ranking of the magnetic orders.", "r²SCAN can give a metal moments that are too large, or that the real one lacks, and can choose the wrong order."], "caution": "Some of these results are doubtful; see the notes after them.", "values": {"band_gap_eV": 0.0, "gap_of_one_spin_eV": 5.12}, "structure": {"cell": {"a": 7.157, "c": 19.468}, "sites": [["Rb", "3a", 0, 0, 0], ["Rb", "9e", 0.5, 0, 0], ["Ca", "3b", 0, 0, 0.5], ["Pu", "9d", 0.5, 0, 0.5], ["O", "6c", 0, 0, 0.2263], ["O", "18h", 0.1599, 0.8401, 0.1074]], "relaxed_in": "r²SCAN", "starting_structure": "a calculated one from the Alexandria database"}, "ground_state": {"method": "r²SCAN", "program": "dft", "energy_above_hull_meV_per_atom": 0, "band_gap_eV": 0.0, "band_gap_with_spin_orbit_eV": 0.0, "magnetic_order": "ferromagnetic", "kind_of_order_is_decided_in_this_method": false}, "notes_on_the_results": {"notes": ["The bands touch, cross or nearly do, so any gap is under 0.05 eV.", "The band edges aren't followed once the gap has closed, so how far the bands overlap or have crossed is unknown.", "It is a half-metal in HSE06: the minority spin has a gap of 5.12 eV, with the Fermi level about 3.1 eV above the gap's lower edge.", "HSE06's state is the lower of two that were found with the d or f orbitals filled differently, by 5 meV per atom.", "In r²SCAN it is a half-metal too.", "The remaining notes are on the crystal's structure and ground state.", "The ground state's moments on plutonium are the spins alone, without the orbital moments that spin–orbit coupling brings. The real moments on plutonium, and their order, may be quite different, or they may vanish.", "The magnetic order is undecided, since the lowest states are too close to rank with confidence.", "The ground state's Fermi level lies about 0.2 eV above a gap of about 0.3 eV, with 2 electrons between them for every 16 atoms. r²SCAN puts the filled 5f levels of plutonium too high and the empty ones too low, which can close a gap, and then makes its magnetic order unreliable. Such salts are usually insulators, so the real crystal may well have a gap."], "on_the_method": {"known_error": "In our tests HSE06 and r²SCAN disagreed on which magnets are half-metals, as on Co₂MnSi and Co₂FeSi, and we have no test of one spin's gap against measurement."}}, "run_times": {"this_property": ["HSE06 single point with band energies (16 atoms, 4×4×4 k-mesh, bands at 4 k-points, spin-polarised): 6.1 min on 16 vCPUs (Intel Xeon).", "HSE06 single point with band energies (16 atoms, 4×4×4 k-mesh, bands at 4 k-points, spin-polarised): 5.9 min on 32 vCPUs (Intel Xeon).", "PBEsol+U single point, 3 runs (16 atoms, 2×2×2 k-mesh, spin-polarised): 6 to 16 s each on 4 vCPUs, summing to 36 s.", "PBEsol+U search for the lowest filling of the orbitals (16 atoms, 2×2×2 k-mesh, spin-polarised, light settings): 4.0 min on 4 vCPUs (Intel Xeon).", "Together these used 5.1 vCPU-hours."]}}